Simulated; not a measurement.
{"formula": "Mg4AuSn", "space_group": "Pnma", "property": "electric field gradients and quadrupole couplings", "method": {"name": "r²SCAN", "program": "dft", "known_error": "These runs use's own PAW data, which differ from the ground state's."}, "notes": ["The gradients are for atoms at rest. Vzz is the tensor's principal value of largest size. A coupling is the size of eQVzz/h, for the isotope's tabulated quadrupole moment Q (Stone, IAEA, INDC(NDS)-0833, 2021). A site's number counts its element's sites in the structure's order.", "Spin–orbit coupling is left out, which can move the gradients at and beside Au and Sn. In our tests it moved some heavy elements' by next to nothing, and Bi's in Bi₂Se₃ by over half."], "caution": "Some of these results are doubtful; see the notes after them.", "values": {"sites": {"Mg1": {"Vzz_1e21_V_per_m2": -0.59, "asymmetry": 0.44, "isotope": "25Mg", "quadrupole_coupling_size_MHz": 2.82, "highest_NQR_line_MHz": 0.816}, "Mg2": {"Vzz_1e21_V_per_m2": 0.54, "asymmetry": 0.7, "isotope": "25Mg", "quadrupole_coupling_size_MHz": 2.6, "highest_NQR_line_MHz": 0.723}, "Mg3": {"Vzz_1e21_V_per_m2": 0.54, "asymmetry": 0.96, "isotope": "25Mg", "quadrupole_coupling_size_MHz": 2.59, "highest_NQR_line_MHz": 0.689}, "Mg4": {"Vzz_1e21_V_per_m2": -0.98, "asymmetry": 0.7, "isotope": "25Mg", "quadrupole_coupling_size_MHz": 4.72, "highest_NQR_line_MHz": 1.31}, "Au": {"Vzz_1e21_V_per_m2": 19.7, "asymmetry": 0.24, "Vzz_axis": "along b", "isotope": "197Au", "quadrupole_coupling_size_MHz": 261, "highest_NQR_line_MHz": 132}, "Sn": {"Vzz_1e21_V_per_m2": 21.1, "asymmetry": 0.4}}}, "structure": {"cell": {"a": 7.834, "b": 3.572, "c": 18.182}, "sites": [["Mg", "4c", 0.018, 0.25, 0.0641], ["Mg", "4c", 0.0657, 0.25, 0.7997], ["Mg", "4c", 0.1176, 0.25, 0.3459], ["Mg", "4c", 0.1249, 0.25, 0.5473], ["Au", "4c", 0.2488, 0.25, 0.9419], ["Sn", "4c", 0.2531, 0.25, 0.1882]], "relaxed_in": "r²SCAN", "starting_structure": "a calculated one from the Alexandria database"}, "ground_state": {"method": "r²SCAN", "program": "dft", "energy_above_hull_meV_per_atom": 42, "magnetic_order": "none"}, "notes_on_the_results": {"notes": ["By Löwdin's projections in the DFT code, Au's d orbitals hold 9.83 electrons, and dxy + dx²−y² − (dxz + dyz)/2 − dz² is −0.02, with z along the axis of Vzz. These counts move charge from anions to cations, so they compare only between sites with like neighbours, and to about 0.03 electron. A positive imbalance makes Vzz more positive, but uneven p orbitals, which aren't counted, often outweigh it.", "The gradient at Au is less sure than the known error says. Those of linear gold(I) were 11 to 38% too small, and those of square-planar gold(III) up to 1.9 mm/s off, most of all where the measured one is near zero.", "At Mg1, Mg2, Mg3, Mg4 and Sn, a coarser mesh of k-points may change the gradient by up to a quarter, or by 0.04 × 10²¹ V/m² where it is small.", "Where the asymmetry is near 1, Vzz's sign and axis say little."]}, "run_times": {"this_property": ["r²SCAN single point with electric field gradients (24 atoms, 360 k-points): 3.2 min on 4 vCPUs (Intel Xeon).", "r²SCAN single point with electric field gradients on a coarser k-mesh as a check (24 atoms, 180 k-points): 72 s on 4 vCPUs (Intel Xeon).", "r²SCAN single point (24 atoms, 180 k-points): 62 s on 16 vCPUs (Intel Xeon).", "Together these used 34 vCPU-minutes."]}}